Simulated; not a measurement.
{"series": "Bi adatoms at steps of Pd", "what_changes": "the step", "about": "These values are gathered from the members' own records, and the series may have further members that aren't given here. A pair of members is compared in the methods that have both. The methods disagree on it if two put it in opposite orders, each by more than any stated margin, and it's otherwise too close to tell if one is within that margin. Signs are counted likewise. A percentage is null where the mean size is within the margin. Agreement between methods doesn't show that they're right.", "quantities": [{"quantity": "barrier for hopping along the step's foot, in eV", "methods_and_checks": ["Plane-wave PAW in the DFT code. Sites and paths were searched on a learned potential that was corrected to each member's first method, and were converged in every semilocal one, while any hybrid's values are single points. The steps lie only four to six rows apart, and wider terraces weren't tried. That, the slab's thinness and its k-mesh can each move a small value by a large part of itself. A barrier for hopping is the highest saddle on the lowest route that was found from the adatom's lowest site to a copy of it, less that site's energy. Against 5 measured barriers along steps, r²SCAN+rVV10's median error is 35% (0.27 eV), and against 10 measured Ehrlich–Schwoebel barriers it is 0.15 eV (120% of their mean size), with 0.68 eV the worst. PBEsol's are 39% and 136%, and RPBE's 30% and 98%. Always guessing the median measured value would err by 18% and 0.05 eV (44%), so both miss our marks. It was noticed afterwards that one measured descent probably counts from a trap at the step's brink. Counted so, r²SCAN+rVV10's median error falls to 0.10 eV (85%), which still misses. Real steps have kinks, at which descent can be easier."], "members": [{"member": "a B step (with a triangular microfacet) of Pd(111)", "note": "Its own record lists a doubt.", "PBEsol": 0.571, "r²SCAN+rVV10": 0.582, "RPBE": 0.484}, {"member": "a close-packed step of Pd(100)", "note": "Its own record lists a doubt.", "PBEsol": 0.472, "r²SCAN+rVV10": 0.476, "RPBE": 0.422}, {"member": "an A step (with a square microfacet) of Pd(111)", "note": "Its own record lists a doubt.", "PBEsol": 0.417, "r²SCAN+rVV10": 0.392, "RPBE": 0.371}], "agreement": {"margin": 0.02, "all methods": {"on_each_member's_sign": {"agree": 3, "disagree": 0}, "on_each_pair's_order": {"agree": 3, "disagree": 0}}, "r²SCAN+rVV10 against PBEsol": {"on_each_member's_sign": {"agree": 3, "disagree": 0}, "on_each_pair's_order": {"agree": 3, "disagree": 0}, "mean_difference": -0.00333, "mean_absolute_difference_as_percent_of_the_mean_size": 2.7, "mean_absolute_difference_in_changes_between_members_as_percent_of_their_mean_size": 23.4}, "RPBE against PBEsol": {"on_each_member's_sign": {"agree": 3, "disagree": 0}, "on_each_pair's_order": {"agree": 3, "disagree": 0}, "mean_difference": -0.061, "mean_absolute_difference_as_percent_of_the_mean_size": 12.5, "mean_absolute_difference_in_changes_between_members_as_percent_of_their_mean_size": 26.6}}}, {"quantity": "Ehrlich–Schwoebel barrier, by a hop, in eV", "methods_and_checks": ["Plane-wave PAW in the DFT code. Sites and paths were searched on a learned potential that was corrected to each member's first method, and were converged in every semilocal one, while any hybrid's values are single points. The steps lie only four to six rows apart, and wider terraces weren't tried. That, the slab's thinness and its k-mesh can each move a small value by a large part of itself. An Ehrlich–Schwoebel barrier is the descent's saddle less that of the terrace's hop. Against 5 measured barriers along steps, r²SCAN+rVV10's median error is 35% (0.27 eV), and against 10 measured Ehrlich–Schwoebel barriers it is 0.15 eV (120% of their mean size), with 0.68 eV the worst. PBEsol's are 39% and 136%, and RPBE's 30% and 98%. Always guessing the median measured value would err by 18% and 0.05 eV (44%), so both miss our marks. It was noticed afterwards that one measured descent probably counts from a trap at the step's brink. Counted so, r²SCAN+rVV10's median error falls to 0.10 eV (85%), which still misses. Real steps have kinks, at which descent can be easier."], "members": [{"member": "a B step (with a triangular microfacet) of Pd(111)", "note": "Its own record lists a doubt."}, {"member": "a close-packed step of Pd(100)", "note": "Its own record lists a doubt.", "PBEsol": 0.456, "r²SCAN+rVV10": 0.516, "RPBE": 0.381}, {"member": "an A step (with a square microfacet) of Pd(111)", "note": "Its own record lists a doubt.", "PBEsol": 0.807, "r²SCAN+rVV10": 0.869, "RPBE": 0.733}]}, {"quantity": "Ehrlich–Schwoebel barrier, by exchange, in eV", "methods_and_checks": ["Plane-wave PAW in the DFT code. Sites and paths were searched on a learned potential that was corrected to each member's first method, and were converged in every semilocal one, while any hybrid's values are single points. The steps lie only four to six rows apart, and wider terraces weren't tried. That, the slab's thinness and its k-mesh can each move a small value by a large part of itself. An Ehrlich–Schwoebel barrier is the descent's saddle less that of the terrace's hop. Against 5 measured barriers along steps, r²SCAN+rVV10's median error is 35% (0.27 eV), and against 10 measured Ehrlich–Schwoebel barriers it is 0.15 eV (120% of their mean size), with 0.68 eV the worst. PBEsol's are 39% and 136%, and RPBE's 30% and 98%. Always guessing the median measured value would err by 18% and 0.05 eV (44%), so both miss our marks. It was noticed afterwards that one measured descent probably counts from a trap at the step's brink. Counted so, r²SCAN+rVV10's median error falls to 0.10 eV (85%), which still misses. Real steps have kinks, at which descent can be easier."], "members": [{"member": "a B step (with a triangular microfacet) of Pd(111)", "note": "Its own record lists a doubt."}, {"member": "a close-packed step of Pd(100)", "note": "Its own record lists a doubt.", "PBEsol": -0.036, "r²SCAN+rVV10": -0.023, "RPBE": -0.101}, {"member": "an A step (with a square microfacet) of Pd(111)", "note": "Its own record lists a doubt.", "PBEsol": 0.312, "r²SCAN+rVV10": 0.297, "RPBE": 0.236}]}, {"quantity": "energy at the step's foot, from the terrace, in eV", "methods_and_checks": ["Plane-wave PAW in the DFT code. Sites and paths were searched on a learned potential that was corrected to each member's first method, and were converged in every semilocal one, while any hybrid's values are single points. The steps lie only four to six rows apart, and wider terraces weren't tried. That, the slab's thinness and its k-mesh can each move a small value by a large part of itself. It is negative where the step's foot binds the adatom more strongly than the terrace does. It wasn't checked against measurements."], "members": [{"member": "a B step (with a triangular microfacet) of Pd(111)", "note": "Its own record lists a doubt."}, {"member": "a close-packed step of Pd(100)", "note": "Its own record lists a doubt.", "PBEsol": -0.317, "r²SCAN+rVV10": -0.276, "RPBE": -0.21}, {"member": "an A step (with a square microfacet) of Pd(111)", "note": "Its own record lists a doubt.", "PBEsol": -0.902, "r²SCAN+rVV10": -0.889, "RPBE": -0.725}]}, {"quantity": "adsorption energy at the step's foot, in eV", "methods_and_checks": ["Plane-wave PAW in the DFT code. Sites and paths were searched on a learned potential that was corrected to each member's first method, and were converged in every semilocal one, while any hybrid's values are single points. The steps lie only four to six rows apart, and wider terraces weren't tried. That, the slab's thinness and its k-mesh can each move a small value by a large part of itself. An adsorption energy is from the clean slab and the free atom, and is negative where the atom binds. Against 26 measured adsorption energies of metal atoms, nearly all on metals, r²SCAN+rVV10's median error is 26% (0.53 eV; always guessing the measured median gives 15%), and it binds too strongly in 21. That misses our mark of 10%."], "members": [{"member": "a B step (with a triangular microfacet) of Pd(111)", "note": "Its own record lists a doubt.", "PBEsol": -5.423, "r²SCAN+rVV10": -4.976, "RPBE": -4.145}, {"member": "a close-packed step of Pd(100)", "note": "Its own record lists a doubt.", "PBEsol": -5.475, "r²SCAN+rVV10": -5.062, "RPBE": -4.205}, {"member": "an A step (with a square microfacet) of Pd(111)", "note": "Its own record lists a doubt.", "PBEsol": -5.479, "r²SCAN+rVV10": -5.046, "RPBE": -4.207}], "agreement": {"margin": 0.02, "all methods": {"on_each_member's_sign": {"agree": 3, "disagree": 0}, "on_each_pair's_order": {"agree": 2, "disagree": 0, "too_close_to_tell": 1}}, "r²SCAN+rVV10 against PBEsol": {"on_each_member's_sign": {"agree": 3, "disagree": 0}, "on_each_pair's_order": {"agree": 2, "disagree": 0, "too_close_to_tell": 1}, "mean_difference": 0.431, "mean_absolute_difference_as_percent_of_the_mean_size": 7.9, "mean_absolute_difference_in_changes_between_members_as_percent_of_their_mean_size": 60.7}, "RPBE against PBEsol": {"on_each_member's_sign": {"agree": 3, "disagree": 0}, "on_each_pair's_order": {"agree": 2, "disagree": 0, "too_close_to_tell": 1}, "mean_difference": 1.27, "mean_absolute_difference_as_percent_of_the_mean_size": 23.3, "mean_absolute_difference_in_changes_between_members_as_percent_of_their_mean_size": 14.3}}}]}